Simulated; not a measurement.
{"formula": "Ga2AlSn", "space_group": "R-3m", "property": "orbital make-up of the electronic states", "method": {"name": "r²SCAN, with Löwdin's projections of the states", "program": "our DFT code", "known_error": "In our tests on 61 crystals, our DFT code and VASP agreed within 0.05 eV on a centre and 1 point on a share nine times in ten, but another choice of orbitals often changes a share by 10 to 60% of itself, and typically moves a centre by 0.1 eV, or by 0.3 for an early metal's d and 0.7 for a metal's p."}, "notes": ["Our DFT code projects the states on free atoms' orbitals, made orthogonal by Löwdin's method, and our own script averages over energy, so counts and shares are approximate.", "A shell's centre is the mean energy of the middle 80% of its filled states, over all its element's atoms, and its marks are the means around their 10% and 90% points. Its count includes its share of the bonds, so a formally empty shell has one too.", "Energies are from the Fermi level, and states are counted down to −17 eV. A shell may have gaps between its marks, so its centre is a mean and needn't be a level. Weight in a distant band can pull a mark far out, and the centre too.", "Densities of states are of both spins, and are converged to about 5%, except beside narrow peaks and in dips. Those at the Fermi level are averaged over about 0.1 eV, so beside a steep edge they take in its tail.", "The rest of the states lies in shells that aren't named, such as most elements' outer s, or in no orbital, as between the atoms.", "These states are calculated without spin–orbit coupling, which would split Sn 5p.", "The remaining notes are on the crystal's structure and ground state.", "r²SCAN puts grey tin, the reference for Sn, about 0.1 eV per atom too far below white tin, the metal (against the real difference in Mehl et al., arXiv:2010.07168). So a metal's formation energy can be about 0.1 eV too high for each Sn atom, as our fit to measured intermetallics also finds, with a wide scatter. That changes its energy above the hull only where elemental Sn is a competing phase."], "values": {"filled_shells": {"Ga 4s": {"electrons_per_atom": 1.2, "centre_eV": -5.59, "lower_mark_eV": -9.7, "upper_mark_eV": -1.5}, "Ga 4p": {"electrons_per_atom": 1.9, "centre_eV": -3.8, "lower_mark_eV": -9.0, "upper_mark_eV": -0.7}, "Al 3p": {"electrons_per_atom": 1.9, "centre_eV": -4.8, "lower_mark_eV": -9.3, "upper_mark_eV": -0.9}, "Sn 5s": {"electrons_per_atom": 1.4, "centre_eV": -7.01, "lower_mark_eV": -10.8, "upper_mark_eV": -1.9}, "Sn 5p": {"electrons_per_atom": 2.4, "centre_eV": -3.72, "lower_mark_eV": -8.8, "upper_mark_eV": -0.8}}, "states_at_the_fermi_level_per_eV_per_atom": 0.4, "mean_states_per_eV_per_atom_in_ranges_from_the_fermi_level": {"−1.5 to 0 eV": 0.38, "−0.3 to 0 eV": 0.37, "0 to 0.3 eV": 0.38, "0 to 1.5 eV": 0.39}, "shares_at_the_fermi_level_percent": {"Ga 4p": 42, "Sn 5p": 20, "Al 3p": 12, "Ga 4s": 12, "Sn 5s": 5, "the rest": 9}, "states_at_the_fermi_level_per_eV_per_atom_of_its_element": {"Ga 4s": 0.094, "Ga 4p": 0.33, "Al 3p": 0.19, "Sn 5s": 0.082, "Sn 5p": 0.31}}, "structure": {"cell": {"a": 3.089, "c": 29.177}, "sites": [["Ga", "6c", 0, 0, 0.4042], ["Al", "3a", 0, 0, 0], ["Sn", "3b", 0, 0, 0.5]], "relaxed_in": "r²SCAN", "starting_structure": "a calculated one from the Alexandria database"}, "ground_state": {"method": "r²SCAN", "program": "our DFT code", "energy_above_hull_meV_per_atom": 130, "magnetic_order": "none"}, "notes_on_the_results": {"notes": ["Within 1.5 eV of the Fermi level the density of states, per eV and atom and averaged over about 0.1 eV, is highest (0.45) at the lower end of that range. Within 1.5 eV of the Fermi level it is lowest (0.32) at −0.50 eV.", "The remaining notes are on the crystal's structure and ground state.", "The crystal's relaxation began in space group C2/m with 4 atoms in the primitive cell, and ended within 0.03 Å of the higher symmetry of space group R-3m."]}, "run_times": {"this_property": ["Our DFT code, r²SCAN single point with density of states (4 atoms, 13×13×13 k-mesh, 25×25×25 k-mesh for the density of states): 18 s on 16 vCPUs (AMD EPYC)."]}}